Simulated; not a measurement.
{"formula": "ErPt2Si2", "space_group": "I4/mmm", "property": "surface energy and work function", "of": {"face": "(1 0 3)", "termination": "Pt, with Si at 0.26 Å beneath it as cut"}, "method": {"name": "r²SCAN on a slab", "program": "our DFT code", "known_error": "In our r²SCAN tests, work functions were 0.2 eV too low on average and up to 0.7 (37 faces of 16 crystals), and five elements' mean surface energies within 21% of measurement; compounds' are untested."}, "notes": ["The surface stress is rough: in our test on one face of a metal, it went from 0.8 to 1.9 N/m with the mesh and the thickness.", "The slab is bare and stoichiometric. A learned potential (PET-OMat) chose its cut and starting positions, from which r²SCAN relaxed it. A reconstruction may have been missed, and no other thickness was tried.", "The values leave out spin–orbit coupling.", "The remaining notes are on the crystal's structure and ground state.", "Er is calculated as trivalent, with its 4f electrons held in the core, so their moment and levels are left out. Its PAW file is pslibrary's, regenerated with an added f projector that was set by agreement with VASP.", "The ground state's values with spin–orbit coupling are our DFT code's without it, plus the changes that VASP finds in r²SCAN, since our DFT code can't add it with our PAW files that hold 4f electrons in the core."], "caution": "The crystal's structure or ground state is in some doubt; see the notes after the results.", "values": {"surface_energy_J_per_m2": 1.22, "work_function_eV": 4.25, "tensile_surface_stress_averaged_over_directions_N_per_m": 1.6, "outer_atoms_move_out_from_slab_middle_A": {"Pt": -0.4}}, "structure": {"cell": {"a": 4.152, "c": 9.785}, "sites": [["Er", "2a", 0, 0, 0], ["Pt", "4d", 0, 0.5, 0.25], ["Si", "4e", 0, 0, 0.3823]], "relaxed_in": "r²SCAN", "starting_structure": "a calculated one from the Materials Project", "slab": {"atoms": 30, "thickness_A": 15.4, "surface_cell": {"a": 4.15, "b": 8.19, "gamma": 104.7}}}, "ground_state": {"method": "r²SCAN", "program": "our DFT code", "energy_above_hull_meV_per_atom": 67, "magnetic_order_without_4f_moments": "none"}, "notes_on_the_results": {"notes": ["The cut breaks 18.2 Er–Pt (3.21 Å), 12.2 Er–Si (3.15 Å), 6.1 Pt–Pt (2.94 Å), 6.1 Pt–Si (2.45 Å) and 3.0 Si–Si (2.30 Å) bonds per nm², for the two new faces together.", "The remaining notes are on the crystal's structure and ground state.", "The crystal lies 67 meV per atom above another structure of this formula, one from the Materials Project in space group P4/nmm."]}, "run_times": {"this_property": ["The learned potential PET-OMat, first guess at the structure, which DFT may not use (5 atoms): 14 s on 4 vCPUs (Intel Xeon).", "The learned potential PET-OMat, screening and relaxations of candidate slabs, 3 runs (at most 112 atoms): from 30 s (1 face) to 2.5 min (12 faces) on 16 vCPUs, summing to 3.8 min.", "Our DFT code, r²SCAN relaxation in a fixed cell (30 atoms, 45 k-points, cell with vacuum, 5 steps): 5 s on one H100 GPU.", "Our DFT code, r²SCAN relaxation in a fixed cell, 4 runs (cell with vacuum): from 25 s (15 atoms, 81 k-points, 4 steps) to 2.4 min (30 atoms, 45 k-points, 9 steps) on 16 vCPUs (Intel Xeon), summing to 5.2 min.", "Our DFT code, r²SCAN single point, 6 runs: from 24 s (5 atoms, 14×14×14 k-mesh) to 3.4 min (30 atoms, 98 k-points, cell with vacuum) on 4 vCPUs, summing to 8.8 min.", "Our DFT code, r²SCAN single point, 4 runs: from 25 s (10 atoms, 1,372 k-points) to 2.5 min (20 atoms, 196 k-points, cell with vacuum) on 16 vCPUs, summing to 4.5 min.", "Together these used 4.2 vCPU-hours and 5 s of an H100.", "These runs were for 5 cuts of its faces together."]}}